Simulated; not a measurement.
{"formula": "MgCd2ZnSe4", "space_group": "I-4", "property": "lattice thermal conductivity", "of": {"temperature_K": 600}, "method": {"name": "the phonons' Boltzmann equation with three-phonon, four-phonon and isotope scattering, and wave-like tunnelling between branches, on forces from r²SCAN+rVV10", "program": "The DFT code, phono3py 4.13 and FourPhonon 1.3, with our own scripts for the force constants", "known_error": "In our tests near 300 K, some in PBEsol, crystals that were too anharmonic for this method or had imaginary modes came out at 0.3 to 4 times the measured value."}, "notes": ["Mg and Cd are ordered here on sites with like surroundings, over which a real sample may mix them at random. The conductivity is the ordered model's. Scattering by disorder is left out, so the disordered alloy's may be several times lower, above all where it mixes unlike masses.", "An element's sites are numbered in the order in which the structure lists them.", "Wavevectors q are in the reciprocal axes of the conventional cell.", "The remaining notes are on the crystal's structure and ground state.", "The gap in r²SCAN+rVV10 is typically 20 to 30% too narrow, by our tests."], "caution": "Some of these results are doubtful; see the notes after them.", "structure": {"cell": {"a": 5.946, "c": 11.843}, "sites": [["Mg", "2a", 0, 0, 0], ["Cd", "2b", 0, 0, 0.5], ["Cd", "2c", 0, 0.5, 0.25], ["Zn", "2d", 0, 0.5, 0.75], ["Se", "8g", 0.2299, 0.2579, 0.8716]], "relaxed_in": "r²SCAN+rVV10", "starting_structure": "a calculated one from the Open Quantum Materials Database"}, "values": {"conductivity_W_per_m_K": null}, "ground_state": {"method": "r²SCAN+rVV10", "program": "dft", "energy_above_hull_meV_per_atom": 12, "magnetic_order": "none"}, "notes_on_the_results": {"notes": ["The conductivity isn't settled, since in displacements as large as thermal motion's at 600 K the cubic forces are 32.3% of the harmonic ones, and we trust force constants of the lattice at rest only up to 30%. Its phonons' widths are on average 3.9% of their frequencies. The fitted force constants give no imaginary phonon.", "The solution itself came to 2.21 W/(m K), as a mean over directions. That and the figures below may be far off, and count as no values. In our tests, crystals that were too anharmonic mostly came out at 0.4 to 0.9 times their measured conductivities, but CuI at 4 times. The force constants were fitted to the forces in 178 randomly displaced supercells, with Born charges found by perturbation theory with r²SCAN.", "By direction, the solution came to 2.27 W/(m K) in the plane of a and b, and 2.11 along c.", "The heat capacity is 1.56 MJ/(m³ K). In displacements as large as classical thermal motion's, the cubic forces are 32% of the harmonic ones. The strongest bonds set that figure, which says little of a loosely held atom. Over all the modes, most of which carry little heat, the phonons' widths are on average 3.9% of their frequencies, and would be 2.1% without four-phonon scattering. Four-phonon collisions make 29% of the scattering of those that carry the heat.", "Half of the heat is carried by phonons below 28 cm⁻¹, and nine tenths below 77, in a spectrum that reaches 313 and whose widest gap runs from 223 to 283. Half is carried by free paths of over 59 nm, in modes that hold 0.51% of the heat capacity. Half is carried by phonons that are faster than 2.0 km/s, and half by those that live longer than 28 ps. These medians follow whichever modes still carry the heat, so more scattering can raise them.", "By frequency, in steps of 20 cm⁻¹ from zero, the shares of the heat are 31, 44, 10, 5, 3 and 3%, with 3% above 120. By branch, counted from the lowest at each wavevector, the first 6 carry 30, 29, 22, 2, 3 and 2%, and the other 18 together 12%.", "These are the 8 modes with the largest shares of the heat on this mesh of 1,210 wavevectors, each with its number of equivalent wavevectors, its frequency, speed and lifetime, and their joint share: branch 3 at q = (1/11, 0, 0), ×4, 19 cm⁻¹, 3.7 km/s, 77 ps, 5.9%; branch 2 at q = (1/11, 0, 0), ×4, 11 cm⁻¹, 2.1 km/s, 190 ps, 4.7%; branch 1 at q = (1/11, 0, 0), ×4, 11 cm⁻¹, 2.1 km/s, 180 ps, 4.3%; branch 3 at q = (1/11, 0, 1/5), ×8, 30 cm⁻¹, 3.8 km/s, 28 ps, 4.1%; branch 3 at q = (0, 0, 1/5), ×2, 21 cm⁻¹, 3.6 km/s, 71 ps, 3.0%; branch 3 at q = (1/11, 1/11, 0), ×4, 29 cm⁻¹, 3.9 km/s, 40 ps, 3.0%; branch 2 at q = (1/11, 0, 1/5), ×8, 19 cm⁻¹, 2.3 km/s, 47 ps, 2.6%; branch 1 at q = (0, 0, 1/5), ×2, 12 cm⁻¹, 2.1 km/s, 140 ps, 2.0%. The modes nearest Γ also stand for the longer waves that the mesh misses, so their shares, and those of the lowest frequencies, depend on the mesh. The four-phonon rates are sampled at random, so the lifetime and share of a mode that is scattered mostly that way can be far off.", "It would be 45% higher without four-phonon scattering, 1% higher with one isotope of each element, and 1% lower by relaxation times, which treat every collision as resisting the flow. Tunnelling between modes gives 6% of it, or 0.14 W/(m K), which is left out of the shares of the heat above. Our own correction for the longest sound waves, which phono3py's mesh samples poorly, gives 15% of the conductivity. In grains of 100 nm, whose walls scatter every phonon, it is 1.37 W/(m K), or 62% as much. Of the heat in those grains, tunnelling aside, half is carried below 35 cm⁻¹ and nine tenths below 101, and the lowest three branches carry 68%. With the bulk crystal's tunnelling, the conductivity within such a grain is 1.40 W/(m K) along a, 1.40 along b and 1.30 along c. Tunnelling isn't calculated again for the mean values without four-phonon scattering, with one isotope of each element and in grains, but is held at 0.14 W/(m K).", "By the fitted force constants, the lowest optical mode at Γ is 50 cm⁻¹, moving the atoms mostly perpendicular to c, with 60% of its kinetic energy on Cd (33% on Cd1 and 28% on Cd2) and 33% on Se; and the lowest mode of the waves that double the cell, at q = (1/2, 1/2, 0), is 37 cm⁻¹, with 58% of its kinetic energy on Cd (35% on Cd1 and 23% on Cd2) and 36% on Se. Under 40 cm⁻¹ the fit can be off by tens of cm⁻¹, and can hide a weak instability.", "A separate calculation of its harmonic spectrum, by frozen waves, found no imaginary mode at its own wavevectors."]}, "run_times": {"this_property": ["Drawing of randomly displaced supercells: 1 s on 4 vCPUs (Intel Xeon).", "r²SCAN+rVV10 single point, 136 runs: from 16 s to 1.9 min (both of those: 24 atoms, 12 k-points) on 4 vCPUs, summing to 80 min.", "r²SCAN+rVV10 single point, 4 runs (40 atoms): from 3 s (16 k-points) to 4 s (9 k-points) on one H100 GPU, summing to 13 s.", "r²SCAN+rVV10 single point, 42 runs: from 7 s to 24 s (both of those: 32 atoms, 2×2×2 k-mesh) on 16 vCPUs, summing to 9.1 min.", "r²SCAN DFPT permittivity and Born charges with their ground state (8 atoms, 75 k-points, further k-points of its own for the field's response): 2.8 min on 4 vCPUs (Intel Xeon Platinum 8375C).", "phono3py and FourPhonon, phonon Boltzmann transport with three-phonon scattering and randomly sampled four-phonon processes, after a fit of force constants to given forces (8 atoms, 1,210 three-phonon q-points): 3.5 min on 16 vCPUs (AMD EPYC).", "Together these used 8.9 vCPU-hours and 13 s of an H100."]}}